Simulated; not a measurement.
{"formula": "Ti5Mn4Au", "space_group": "P4/mmm", "property": "relaxed structure and formation energy", "method": {"name": "r²SCAN", "program": "dft", "known_error": "On magnetic metals in our tests, it missed measured formation enthalpies by 0.08 eV per atom and volumes by 2% on average. Its competing phases and elements may have used any of our builds. Put on one zero, their energies agreed within 0.13 meV per atom in nine of ten, but about one magnetic run in fifty ended in another state."}, "notes": ["A learned potential took the relaxation's first steps, and DFT finished it. No distortion of lower symmetry was looked for, except any that an order of spins or orbitals brings, so the crystal may be unstable against one.", "In our tests the cohesive energies of 22 transition metals missed by 0.4 eV per atom on average, and a compound carries its elements' errors in proportion.", "The states at the Fermi level are averaged over about 0.1 eV.", "A label such as Ti1 counts that element's sites, in the structure's order.", "The formation energy is relative to ω-Ti (lower in r²SCAN than its usual form), antiferromagnetic δ-Mn (lower in r²SCAN than its usual form) and fcc Au.", "Our list of phases has no other structure of this formula, so none was compared.", "r²SCAN can give a metal moments that are too large, or that the real one lacks, and can choose the wrong order."], "caution": "Some of these results are doubtful; see the notes after them.", "structure": {"cell": {"a": 3.022, "c": 15.593}, "sites": [["Ti", "1a", 0, 0, 0], ["Ti", "2g", 0, 0, 0.1983], ["Ti", "2g", 0, 0, 0.3803], ["Mn", "2h", 0.5, 0.5, 0.0966], ["Mn", "2h", 0.5, 0.5, 0.2939], ["Au", "1d", 0.5, 0.5, 0.5]], "relaxed_in": "r²SCAN", "before_relaxation": {"source": "a calculated one from the Alexandria database", "space_group": "P4/mmm", "cell": {"a": 3.006, "c": 15.557}, "sites": [["Ti", "1a", 0, 0, 0], ["Ti", "2g", 0, 0, 0.1905], ["Ti", "2g", 0, 0, 0.3754], ["Mn", "2h", 0.5, 0.5, 0.0956], ["Mn", "2h", 0.5, 0.5, 0.2901], ["Au", "1d", 0.5, 0.5, 0.5]]}}, "values": {"formation_energy_eV_per_atom": -0.195, "energy_above_hull_meV_per_atom": 40, "cohesive_energy_eV_per_atom": 4.17, "band_gap_eV": 0.0, "states_at_fermi_level_per_eV_per_atom": 0.69, "unenhanced_sommerfeld_coefficient_mJ_per_K2_per_mol_of_atoms": 1.64, "density_g_per_cm3": 7.65, "volume_Å3_per_atom": 14.24, "magnetic_order": "ferrimagnetic", "kind_of_order_is_decided_in_this_method": false, "net_moment_μB_per_formula_unit": 2.17, "formation_energy_with_spin_orbit_eV_per_atom": -0.203, "band_gap_with_spin_orbit_eV": 0.0, "states_at_fermi_level_with_spin_orbit_per_eV_per_atom": 0.68, "dimensions_of_bonding": 3, "is_polar": false, "nearest_neighbours_Å": {"Ti–Mn": 2.53, "Ti–Au": 2.84}, "neighbours": {"Ti1": "8 Mn at 2.61 Å and 6 Ti (4 at 3.02 and 2 at 3.09 Å)", "Ti2": "8 Mn (4 at 2.61 and 4 at 2.66 Å) and 6 Ti (1 at 2.84, 4 at 3.02 and 1 at 3.09 Å)", "Ti3": "4 Mn at 2.53 Å, 4 Au at 2.84 Å and 5 Ti (1 at 2.84 and 4 at 3.02 Å)", "Mn1": "8 Ti (4 at 2.61 and 4 at 2.66 Å) and 6 Mn (1 at 3.01, 4 at 3.02 and 1 at 3.08 Å)", "Mn2": "8 Ti (4 at 2.53 and 4 at 2.61 Å), 5 Mn (4 at 3.02 and 1 at 3.08 Å) and 1 Au at 3.21 Å", "Au": "8 Ti at 2.84 Å, 4 Au at 3.02 Å and 2 Mn at 3.21 Å"}, "lowest_mixture_of_other_formulas": [{"formula": "TiMn2", "space_group": "P6_3/mmc", "share_of_atoms": 0.6, "formation_energy_eV_per_atom": -0.134, "structure_is_from": "the Materials Project"}, {"formula": "Ti3Au", "space_group": "Pm-3n", "share_of_atoms": 0.4, "formation_energy_eV_per_atom": -0.387, "structure_is_from": "the Materials Project"}], "energy_above_that_mixture_meV_per_atom": 40}, "notes_on_the_results": {"notes": ["The values with spin–orbit coupling rest on a further run, with no atom moved and the spins started along c. All the others leave it out. The coupling's change in the states at the Fermi level is only rough, above all near a band's edge, since its tetrahedra aren't corrected for the bands' curvature.", "The hull is built from a list of measured and predicted phases of these elements, in the same method. Most of those were relaxed by a learned potential and then loosely by DFT, which in a few left the potential's cell as it was. Where a further search of such a phase's structure and magnetic order ended lower and lowers the hull, that result counts.", "The relaxed crystal is itself among the listed phases, one from Alexandria.", "The magnetic order is undecided, since the lowest states are too close to rank with confidence."]}, "run_times": {"relaxation_and_ground_state": ["The learned potential PET-OMat, first guess at the structure, which DFT may not use (10 atoms): 9 s on 4 vCPUs (AMD EPYC).", "r²SCAN single point, 4 runs (10 atoms, spin-polarised): from 31 s (64 k-points) to 84 s (392 k-points, light settings) on 4 vCPUs (AMD EPYC), summing to 4.2 min.", "r²SCAN single point, 4 runs (20 atoms, spin-polarised, light settings): from 13 min to 19 min (both of those: 200 k-points) on 16 vCPUs (AMD EPYC), summing to 65 min.", "r²SCAN relaxation, 6 runs: from 11 s (10 atoms, 288 k-points, 6 steps) to 2.0 min (20 atoms, 144 k-points, spin-polarised, 8 steps) on 16 vCPUs (AMD EPYC), summing to 4.6 min.", "r²SCAN single point, 19 runs (10 atoms): from 12 s (324 k-points, light settings) to 49 s (324 k-points, spin-polarised, light settings) on 4 vCPUs (AMD EPYC), summing to 9.5 min.", "r²SCAN single point, 21 runs (spin-polarised): from 17 s (20 atoms, 162 k-points, light settings) to 53 s (20 atoms, 320 k-points) on 16 vCPUs (AMD EPYC), summing to 13 min.", "r²SCAN single point with band energies (10 atoms, 676 k-points, bands at 162 k-points, spin-polarised): 22 s on 16 vCPUs (AMD EPYC).", "r²SCAN single point with density of states (10 atoms, 162 k-points, 1,296-point k-mesh for the density of states, spin-polarised): 14 s on 16 vCPUs (AMD EPYC).", "r²SCAN+SOC single point with density of states (10 atoms, 162 k-points, 1,296-point k-mesh for the density of states): 32 s on 16 vCPUs (AMD EPYC).", "Together these used 23 vCPU-hours."]}}